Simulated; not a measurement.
{"formula": "Rb4OsO4", "space_group": "I4/m", "property": "effective masses", "method": {"name": "r²SCAN without spin–orbit coupling or phonons, as the bare bands' conductivity masses, averaged over each edge's carriers at 300 K", "program": "The DFT code and BoltzTraP2 26.3.1"}, "notes": ["A carrier's mass is the harmonic mean over directions.", "The distance to the next band is the least at one k-point, among the states within 0.1 eV of the edge.", "The masses are averaged over magnetic domains.", "Spin–orbit coupling on its heavy atoms can change the masses markedly.", "The moments are held in their order, which a real crystal may have lost at 300 K. Another order, even of nearly the same energy, can halve or double a heavy mass.", "Values are capped at 50 mₑ. A heavier mass is only rough, and the interpolation's noise can make it far too light.", "The remaining notes are on the crystal's structure and ground state.", "With spin–orbit coupling a gap in r²SCAN is usually too narrow, so it needn't be nearer the real one than the gap without.", "The magnetic orders were compared without spin–orbit coupling, which is strong on Os, and can change which is lowest.", "r²SCAN can choose the wrong magnetic order, or give one to a crystal that really has none."], "caution": "Some of these results are doubtful; see the notes after them.", "values": {"electron_mass_mₑ": 27, "electron_masses_by_direction_mₑ": {"in the ab plane": 19, "along c": "over 50"}, "electron_density_of_states_mass_mₑ": 15, "effective_density_of_conduction_states_at_300_K_per_cm3": 1.4e+21, "distance_to_the_next_conduction_band_of_its_spin_eV": 0.56, "hole_mass_mₑ": "over 50", "hole_masses_by_direction_mₑ": {"in the ab plane": "over 50", "along c": "over 50"}, "hole_density_of_states_mass_mₑ": 38, "effective_density_of_valence_states_at_300_K_per_cm3": 5.8e+21, "distance_to_the_next_valence_band_of_its_spin_eV": 0.0}, "structure": {"cell": {"a": 8.12, "c": 5.68}, "sites": [["Rb", "8h", 0.2067, 0.4071, 0], ["Os", "2a", 0, 0, 0], ["O", "8h", 0.0709, 0.777, 0]], "relaxed_in": "r²SCAN", "starting_structure": "a calculated one from the Alexandria database"}, "ground_state": {"method": "r²SCAN", "program": "dft", "energy_above_hull_meV_per_atom": 0, "magnetic_order": "antiferromagnetic"}, "notes_on_the_results": {"notes": ["Electrons: 18.9 mₑ in the ab plane and 180 along c, with a harmonic mean of 26.9. Their density-of-states mass, with all bands and valleys, is 14.7 mₑ. At the edge's own wavevector, the next band of its spin lies 0.58 eV higher. Among the states within 0.1 eV of the edge, that vertical distance falls to about 0.56 eV.", "Holes: 160 mₑ in the ab plane and 600 along c, with a harmonic mean of 220. Their density-of-states mass, with all bands and valleys, is 37.6 mₑ. At the edge's own wavevector, the next band of its spin lies 0.03 eV lower. Among the states within 0.1 eV of the edge, that vertical distance falls to zero.", "The gap of these bands, 1.06 eV, is well under HSE06's, 2.28, so their edges may be other states than the real ones, or have other shapes.", "The magnetic cell is twice as large as the crystal's primitive cell. That folds the bands, so the next band can be the same one, brought from another wavevector.", "The interpolation failed our checks on a uniform k-mesh of 160 points, so these masses are from one of 405, with any finer points near the band edges.", "The remaining notes are on the crystal's structure and ground state.", "Without a U, the gap in r²SCAN of a compound with moments on an open d shell can be several times too narrow."], "on_the_method": {"known_error": "We have no test on magnets or on bands as narrow as its electrons' and holes', whose masses depend strongly on the functional, and whose real carriers often hop as small polarons."}}, "run_times": {"this_property": ["r²SCAN single point with band energies, 10 runs (18 atoms, 128 k-points, spin-polarised): from 18 s (bands at 1 k-point) to 59 s (bands at 320 k-points) on 16 vCPUs, summing to 6.9 min.", "BoltzTraP2, band interpolation and Boltzmann transport, 2 runs (18 atoms, 6 bands): 3 s (107 irreducible k-points) and 4 s (543 irreducible k-points) on 4 vCPUs (AMD EPYC).", "Together these used 1.8 vCPU-hours."]}}